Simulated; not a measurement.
{"property": "XPS core-level shifts at a defect", "host": "monoclinic ZrO₂", "formula": "ZrO2", "space_group": "P2_1/c", "defect": "Cl on a site of O next to Ge on a site of Zr", "symbol": "Cl_O–Ge_Zr(-1)", "charge": -1, "series": ["Core-level shifts of Cl in monoclinic ZrO₂", "Core-level shifts of Ge in monoclinic ZrO₂", "Core-level shifts of the host's atoms around a guest on a site of O next to Ge on a site of Zr in monoclinic ZrO₂"], "method": "Every value is calculated by DFT, and not measured, in the plane-wave PAW program VASP 6.6.1. The cell has 144 sites, on a lattice from r²SCAN in our DFT code, with one mean-value k-point, a cutoff of 410 eV, a finer grid for the density than usual and the PAW files Cl_GW, Ge_d_GW, O and Zr_sv. The start is the lowest state of this charge in an earlier search of many sites, shapes and spins, in r²SCAN and HSE06. Its relaxation is in the meta-GGA r²SCAN, as a closed shell. That state's bonds, charges and core levels are used to choose at most three atoms, within 5.5 Å of the defect. On that structure, r²SCAN, the screened hybrid HSE06 and the GGA PBEsol give each one's binding energy as the difference of two total energies (ΔSCF), without and with a whole core hole. Its electron leaves the cell, the valence electrons relax, and the atoms and the other core electrons are held. The hole has no spin, and there is no spin–orbit coupling. Such an energy holds a constant of the PAW file, so only its shift is given, from a reference in the same supercell. Our own code aligns each cell with the perfect one by its far atoms' core levels, and takes out the potential of a charged defect's images, as Kumagai and Oba's point charges (Phys. Rev. B 89, 195205) in the crystal's calculated static permittivity. Bader charges are from critic2, with the smooth valence density summed in the whole density's basins, so they can differ from all-electron ones. The warm-ups start from neutral atoms' density, which in a charged cell draws a harmless warning from VASP's mixer (BRMIX).", "definitions": "A positive shift is to a higher binding energy. It's that between two peaks of one sample, with one Fermi level, in the limit of few defects. A defect that moves the Fermi level also moves all the peaks together, which isn't counted. A charged defect's own potential is counted, with no screening by free carriers or by a nearby defect of the other sign. The initial-state part is from the Kohn–Sham core level in the ground state, and the screening part is the rest, which is negative where the electrons screen the hole better than at the reference. The final state is the one that an SCF with a closed shell reached, and there are no satellites, widths or intensities. Few atoms lie beside a dilute defect, so a shift doesn't show that its peak could be seen. A small v is a vacancy.", "lab_check": "This method missed its lab check, whose mark was a mean miss of 25%. On 36 shifts of a host's atom with one or two known bonds changed, r²SCAN's mean miss was 0.63 eV, or 56% of the measured shifts' mean size (59% in HSE06 and 52% in PBEsol). Of the 34 that were measured at 0.3 eV or more, it gave 33 the right sign and 1 almost no shift, but it gave the smaller shift of Si–H in silicon the wrong sign. All are lines of O, C, Si, Ge or As, so no metal's line was checked, and none was measured at a lone defect in a bulk crystal. They are of the same bond at a surface, at an interface or in a film, where its strain, screening and charge differ. Our shift was too large in 13 of the 14 where our defect was charged (mostly O–H), and too small in 15 of the 22 where it was neutral. On 6 shifts between two forms of a guest, mostly in heavily doped or implanted samples, r²SCAN's mean miss was 2.55 eV (89%), with every sign right. Most of that miss is from two shifts in SiO₂ between forms of opposite charge, which it made about 2.5 times too large.", "known_error": "In our tests in r²SCAN, a cell about twice as large moved 35 shifts at 16 charged defects by a mean 0.02 eV (1.5% of their mean size) and at most 0.08, and 12 shifts at 6 neutral ones by a mean 0.04 eV (6%) and at most 0.15, at a deep defect in silicon. A cutoff of 600 eV with harder PAW files for the light elements moved 20 shifts by a mean 0.01 eV (0.7%). Like atoms' core levels in the perfect cells differ by up to 0.04 eV, and mostly by under 0.01, so a shift of under 0.1 eV means little. Searching 61 defects again, with three times the random moves, found a lower state at 7 of their 183 stable charges (4%).", "lines": [{"line": "Cl 2p", "atom": "Cl1", "which": "the defect's own Cl", "neighbours_in_r²SCAN": "4 Zr at 2.40 to 3.24 Å, 1 Ge at 2.49 Å and 6 O at 2.74 to 2.97 Å", "Bader_charge_in_r²SCAN_e": -0.69, "against": "the line of Cl_O(+1) in the same crystal", "shift_eV": {"r²SCAN": -1.0, "HSE06": -1.07, "PBEsol": -0.93}, "agreement_between_methods": "The three methods agree on the sign. They span 0.14 eV, or 14% of their mean size.", "parts_in_r²SCAN_eV": {"initial_state": -0.82, "screening": -0.18}, "alignment_and_images_included_in_r²SCAN_eV": -0.4, "reference_sites_in_r²SCAN": [{"neighbours": "5 Zr at 2.43 to 3.29 Å and 9 O at 2.64 to 3.04 Å", "Bader_charge_e": -0.69}]}, {"line": "Ge 2p", "atom": "Ge2", "which": "the defect's own Ge", "neighbours_in_r²SCAN": "4 O at 1.92 to 2.32 Å and 1 Cl at 2.49 Å", "Bader_charge_in_r²SCAN_e": 1.43, "against": "the line of Ge_Zr(0) in the same crystal", "shift_eV": {"r²SCAN": -1.81, "HSE06": -1.87, "PBEsol": -1.63}, "agreement_between_methods": "The three methods agree on the sign. They span 0.24 eV, or 14% of their mean size.", "parts_in_r²SCAN_eV": {"initial_state": -1.7, "screening": -0.11}, "alignment_and_images_included_in_r²SCAN_eV": -0.08, "reference_sites_in_r²SCAN": [{"neighbours": "6 O at 1.86 to 2.18 Å", "Bader_charge_e": 2.47}]}, {"line": "Zr 3d", "atom": "Zr7", "which": "the Zr whose bonds the defect changes most, or one of several such, which is on or near a site of its own, 2.4 Å from the nearest part of the defect", "neighbours_in_r²SCAN": "6 O at 2.07 to 2.22 Å and 1 Cl at 2.40 Å", "Bader_charge_in_r²SCAN_e": 2.58, "against": "the line of Zr in the perfect crystal", "note": "With the hole the far atoms feel only part of the charge that they do of a hole in the perfect crystal (71% in r²SCAN and 70% in PBEsol). So some charge may have fallen towards that hole, or another final state may lie close by, and this shift is less sure.", "shift_eV": {"r²SCAN": -0.46, "HSE06": -0.41, "PBEsol": -0.44}, "agreement_between_methods": "The three methods agree on the sign. They span 0.05 eV, or 11% of their mean size.", "parts_in_r²SCAN_eV": {"initial_state": -0.14, "screening": -0.32}, "alignment_and_images_included_in_r²SCAN_eV": -0.17, "reference_sites_in_r²SCAN": [{"neighbours": "7 O at 2.05 to 2.27 Å", "Bader_charge_e": 2.67}]}], "structure_in_r²SCAN": {"shape": "One Cl lies 0.56 Å from a 3-fold site of O, with 2 Zr at 2.40 to 2.58 Å, 1 Ge at 2.49 Å and 6 O at 2.74 to 2.97 Å. One Ge lies 0.50 Å from a 7-fold site of Zr, with 4 O at 1.92 to 2.32 Å and 1 Cl at 2.49 Å. Those two atoms are 2.49 Å apart. The site of O that holds Cl is of kind 2 of 2, which has 3 Zr at 2.05 to 2.16 Å in the perfect crystal.", "largest_force_eV_per_Å": 0.03, "triplet_above_the_closed_shell_at_this_structure_and_k_point_eV": 2.24, "nearest_and_most_shifted_atoms": {"columns": "atom, x, y and z (Å from the defect's middle), Bader charge (e), and initial-state shift (eV; Cl 2p, Ge 2p, O 1s and Zr 3d) from its own site in the perfect crystal, or for one of the defect's own atoms from its reference", "rows": ["Cl1 -0.507 -1.115 0.221 -0.69 -0.82", "Ge2 0.508 1.115 -0.221 +1.43 -1.70", "O3 -1.258 1.844 -0.413 -1.31 +0.05", "O4 1.648 2.370 -1.320 -1.34 +0.05", "O5 1.217 2.288 1.458 -1.33 -0.31", "O6 -0.174 0.191 -2.236 -1.28 -0.41", "Zr7 -2.695 -2.086 0.378 +2.58 -0.14", "Zr8 0.088 -1.567 2.693 +2.62 -0.07", "O9 2.263 -0.581 -1.193 -1.32 -0.72", "O10 -1.435 -3.655 -0.248 -1.30 -0.19", "O11 1.703 -0.537 1.806 -1.31 -0.63", "O12 -1.744 -2.589 2.287 -1.32 -0.15", "O13 1.115 -3.136 1.427 -1.36 -0.21", "O14 -3.129 -0.510 -1.036 -1.36 -0.07", "O15 1.489 -3.037 -1.221 -1.36 -0.31", "Zr16 2.751 3.303 0.397 +2.66 -0.21", "Zr17 0.915 -1.466 -2.647 +2.65 -0.30", "O18 3.537 2.573 2.297 -1.30 -0.27", "O19 3.492 -2.656 2.293 -1.30 -0.29"]}, "references": {"Cl_O(+1)": "One Cl lies 0.67 Å from a 3-fold site of O, with 3 Zr at 2.43 to 2.63 Å and 9 O at 2.64 to 3.04 Å. The site of O that holds Cl is of kind 2 of 2, which has 3 Zr at 2.05 to 2.16 Å in the perfect crystal.", "Ge_Zr(0)": "One Ge lies on a 7-fold site of Zr, with 6 O at 1.86 to 2.18 Å."}, "primitive_cell_Å": ["5.1534 0.0000 -0.0098", "0.0000 5.2249 0.0000", "-0.8617 0.0000 5.2606"], "supercell_matrix": [[-1, -2, -1], [1, -2, 1], [-2, 1, 1]], "nearest_image_Å": 12.5}, "run_times": ["r²SCAN relaxation in VASP, with core levels and a triplet's single point, 3 runs (144 atoms): 1,751 to 3,875 s each on 16 vCPUs (AMD EPYC, Intel Xeon).", "r²SCAN relaxation of the perfect cell in VASP, with core levels (144 atoms): 244 s on 16 vCPUs (Intel Xeon).", "r²SCAN single point in VASP, and its Bader charges in critic2, 4 runs (144 atoms): 287 to 491 s each on 16 vCPUs (AMD EPYC, Intel Xeon).", "r²SCAN single points without a core hole and with each, in VASP, from a semilocal warm-up, 5 runs (144 atoms): 330 to 1,312 s each on 16 vCPUs (AMD EPYC, Intel Xeon).", "HSE06 single point without a core hole, in VASP, from a semilocal warm-up, 4 runs (144 atoms): 681 to 1,265 s each on 16 vCPUs (AMD EPYC, Intel Xeon).", "HSE06 single point with a core hole, in VASP, from a semilocal warm-up, 8 runs (144 atoms): 877 to 1,325 s each on 16 vCPUs (AMD EPYC, Intel Xeon).", "PBEsol single points without a core hole and with each, in VASP, from a semilocal warm-up, 5 runs (144 atoms): 235 to 456 s each on 16 vCPUs (AMD EPYC).", "PBEsol single point without a core hole, in VASP, from a semilocal warm-up (144 atoms): 203 s on 16 vCPUs (AMD EPYC)."]}